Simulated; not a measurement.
{"formula": "Mn3Co", "space_group": "P4/mmm", "property": "optical response and colour of a metal", "method": {"name": "r²SCAN", "program": "dft", "known_error": "In our tests on 21 metals, its reflectance near 633 nm missed the measured one by 4 percentage points in the median, but by 19 to 28 in copper, TiN and AuAl₂, and in an earlier test by 38 in VN."}, "notes": ["The spectrum is that of independent particles, without local fields or spin–orbit coupling. The free electrons' damping isn't calculated, but taken as 0.1 eV. The transitions between bands are smeared by 0.1 eV, and their lifetimes, which would smooth peaks and dips, are left out.", "A reflectance is a flat surface's at normal incidence, and the colour is that of its mirror reflection in daylight. They and ε are means over polarisations. The film is free-standing and has that mean ε, and the sunlight is AM1.5G. The sphere is far smaller than the wavelength, and a value for a range is a mean over photon energy.", "These are the figures of the magnetic order that is given, and can change much with that order. The plasma energy and colour can be far off if the moments are false.", "The lowest plasmon is taken as the first energy at which ε₁ rises through zero with an ε₂ under 2, or under 5 if that zero is sharp. The strongest peak of energy loss can lie far higher. Over 8 eV ε₁ often grazes zero, so the plasmon can be many eV wide, and another zero could have counted. Its energy hasn't been tested against measurement.", "The remaining notes are on the crystal's structure and ground state.", "r²SCAN puts the magnetic metals Cr, Fe and Co too low in energy beside many of their compounds, so one that has been made can seem unstable, most of all where that element is among its competing phases.", "r²SCAN can give a metal moments that are too large, or that the real one lacks, and can choose the wrong order.", "r²SCAN's large moments on Mn made several metals' volumes over 5% too large in our tests."], "caution": "The crystal's structure or ground state is in some doubt; see the notes after the results.", "values": {"unscreened_plasma_energy_of_free_electrons_eV": 3.65, "least_unscreened_plasma_energy_over_polarisations_eV": 3.52, "polarisation_of_plasmon_and_onset": "none, as they are those of the mean ε", "lowest_plasmon_eV": 14.64, "interband_onset_eV": null, "reflectance_percent": {"450 nm": 57, "550 nm": 54, "633 nm": 53, "650 nm": 52}, "permittivity_at_633_nm": {"ε1": 11, "ε2": 25}, "interband_ε2": {"0.5 eV": 30, "0.75 eV": 16, "1 eV": 24, "1.25 eV": 26, "1.5 eV": 22, "2 eV": 26, "3 eV": 18, "5 eV": 6.9}, "colour_CIELAB": {"L*": 79, "a*": -1, "b*": -2, "C*": 2}, "sunlight_absorbed_by_an_opaque_piece_percent": 46, "daylight_through_a_10_nm_film_percent": 16, "width_of_hyperbolic_range_eV": 0.0, "absorption_of_a_small_sphere_in_water_um2_per_um3": {"400 to 700 nm": 10, "700 to 1350 nm": 4.3}, "mean_interband_ε2_from_800_to_2500_nm": 23}, "structure": {"cell": {"a": 4.049, "c": 3.153}, "sites": [["Mn", "1a", 0, 0, 0], ["Mn", "2e", 0, 0.5, 0.5], ["Co", "1c", 0.5, 0.5, 0]], "relaxed_in": "r²SCAN", "starting_structure": "a calculated one from the Open Quantum Materials Database"}, "ground_state": {"method": "r²SCAN", "program": "dft", "energy_above_hull_meV_per_atom": 73, "magnetic_order": "ferrimagnetic"}, "notes_on_the_results": {"notes": ["The free electrons' plasma energy is 3.65 eV (3.7 across c and 3.5 along c). The mean ε₁ first rises through zero at 0.72 eV, but with an ε₂ of 20 that is too damped to count as a plasmon. The lowest zero that is sharp, or has little loss, is the plasmon at 14.64 eV.", "Up to 8 eV, the mean ε₂ of the transitions between bands has local peaks of 31 at 1.2 eV and 28 at 2.4 eV. It is already over 1 at 0.3 eV, the lowest energy that is looked at, so no onset is given. A clear window, in which it stays under 1 just above the plasmon, is looked for only where the plasmon lies under 5 eV.", "The absorption of a small sphere of it in water has no strong, clear peak between 0.5 and 5 eV, but rises to 78 μm² per μm³ by 5 eV. The sphere's plasmon needs ε₁ near −3.5 and a small ε₂.", "From 2.52 eV to 2.66 eV, ε₁ is negative for one polarisation and positive for another, and that is the widest of several such stretches. But to count as hyperbolic it has to be larger in size than ε₂ in both, and no such range is 0.05 eV wide. Within that stretch it comes nearest at 2.55 eV, where ε is 1.2 + 24i across c and −1.6 + 28i along c.", "The remaining notes are on the crystal's structure and ground state.", "The crystal's relaxation moved far from the starting structure.", "The crystal's relaxation began in space group Pm-3m with 4 atoms in the primitive cell, and didn't keep that symmetry.", "Another structure of this formula, one from the Materials Project in space group Cmcm, lies 9 meV per atom below the crystal.", "A non-collinear magnetic order, of which none was calculated, is likely to be lower."]}, "run_times": {"this_property": ["r²SCAN single point with independent-particle optics (4 atoms, 4,056 k-points, 2,028-point k-mesh for the optics, 73 bands, k·p interpolation between the k-points, spin-polarised): 4.2 min on 4 vCPUs (Intel Xeon)."]}}